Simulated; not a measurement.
{"formula": "K3Ca(CO3)(PO4)", "space_group": "P2_1/m", "property": "spin–orbit splittings at the band edges", "method": {"name": "r²SCAN with spin–orbit coupling", "program": "dft", "known_error": "In our tests on 11 semiconductors with no atom heavier than tellurium, r²SCAN's split-off energies were typically 5% under the measured ones (in Carrier and Wei, arXiv:cond-mat/0403409), while its gaps are usually too narrow, and its spin splittings have had only one test against measurement (Sakano et al., arXiv:1205.3005)."}, "notes": ["The bands, and so the gap, were made self-consistent with spin–orbit coupling, with no atom moved.", "The crystal has an inversion, which with time reversal keeps every level twofold, so no band's spins are split.", "Coordinates of k are in the reciprocal axes of the conventional cell.", "The remaining notes are on the crystal's structure and ground state.", "The gap in r²SCAN is typically 20 to 30% too narrow, by our tests."], "structure": {"cell": {"a": 5.671, "b": 7.186, "c": 9.796, "beta": 90.84}, "sites": [["K", "2e", 0.2426, 0.25, 0.4232], ["K", "4f", 0.2568, 0.5074, 0.7645], ["Ca", "2e", 0.775, 0.25, 0.864], ["C", "2e", 0.7469, 0.25, 0.5759], ["P", "2e", 0.2884, 0.25, 0.0866], ["O", "2e", 0.1465, 0.25, 0.9511], ["O", "2e", 0.5553, 0.25, 0.6466], ["O", "2e", 0.5551, 0.25, 0.0543], ["O", "2e", 0.7373, 0.25, 0.4449], ["O", "2e", 0.9485, 0.25, 0.6398], ["O", "4f", 0.2312, 0.075, 0.1721]], "relaxed_in": "r²SCAN", "starting_structure": "a calculated one from the Materials Project"}, "values": {"r²SCAN_gap_without_the_coupling_eV": 5.06, "r²SCAN_gap_with_the_coupling_eV": 5.06, "valence_top_at": "near k = (0.17, 0.17, −0.25)", "conduction_bottom_at": "Γ", "valence_spin_splitting_meV": 0, "valence_spin_splitting_coefficient_α_eV_Å": 0, "conduction_spin_splitting_meV": 0, "conduction_spin_splitting_coefficient_α_eV_Å": 0}, "ground_state": {"method": "r²SCAN", "program": "dft", "energy_above_hull_meV_per_atom": 0, "magnetic_order": "none"}, "notes_on_the_results": {"notes": ["Without the coupling, neither edge is a threefold level that lies clear of the other bands, so no split-off energy is given."]}, "run_times": {"this_property": ["r²SCAN+SOC single point with band energies (26 atoms, 24 k-points, with a search for the band edges over many further k-points): 44 s on 16 vCPUs (Intel Xeon)."]}}